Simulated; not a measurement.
{"formula": "CoSb3", "space_group": "Im-3", "property": "infrared spectrum", "method": {"name": "r²SCAN, from the harmonic vibrations at Γ and the Born charges", "program": "dft", "known_error": "In our tests of r²SCAN on 200 measured infrared and Raman lines of 41 crystals, half of the frequencies were within 1.6% and nine in ten within 7%, soft ones worst, but no intensity was compared with a measurement."}, "notes": ["By symmetry, the optical modes are 2Ag + 2Eg + 4Tg, seen in Raman spectra alone; 7Tu, seen in infrared spectra alone; and 2Au + 2Eu, seen in neither.", "Only a few kinds of bond are examined in naming a mode's motion, so it may also stretch others.", "The lines are at their harmonic, transverse frequencies. Stability away from Γ wasn't calculated. Intensities are areas, averaged over directions and for a mole of the formula as it's written. A relative one has the largest as 100, and is null where symmetry forbids the line. Only the main shares of the kinetic energy are given.", "The values leave out spin–orbit coupling."], "caution": "The crystal's structure or ground state is in some doubt; see the notes after the results.", "values": {"infrared_active_lines": 7, "strongest_line_cm-1": 243, "its_intensity_km_per_mol": 1042, "total_intensity_km_per_mol": 2043, "highest_polar_longitudinal_frequency_cm-1": 282, "lines": [{"frequency_cm-1": 82, "symmetry": "Tu", "relative_intensity": 0, "raman_active": false, "kinetic_energy": "Sb 99%"}, {"frequency_cm-1": 87, "symmetry": "Tg", "relative_intensity": null, "raman_active": true, "kinetic_energy": "Sb 100%"}, {"frequency_cm-1": 112, "symmetry": "Tg", "relative_intensity": null, "raman_active": true, "kinetic_energy": "Sb 100%"}, {"frequency_cm-1": 116, "symmetry": "Au", "relative_intensity": null, "raman_active": false, "kinetic_energy": "Sb 80%, Co 20%"}, {"frequency_cm-1": 122, "symmetry": "Tu", "relative_intensity": 13, "raman_active": false, "kinetic_energy": "Sb 91%"}, {"frequency_cm-1": 134, "symmetry": "Eu", "relative_intensity": null, "raman_active": false, "kinetic_energy": "Sb 81%, Co 19%"}, {"frequency_cm-1": 134, "symmetry": "Eg", "relative_intensity": null, "raman_active": true, "kinetic_energy": "Sb 100%"}, {"frequency_cm-1": 145, "symmetry": "Tu", "relative_intensity": 2, "raman_active": false, "kinetic_energy": "Sb 96%"}, {"frequency_cm-1": 151, "symmetry": "Tg", "relative_intensity": null, "raman_active": true, "kinetic_energy": "Sb 100%"}, {"frequency_cm-1": 152, "symmetry": "Ag", "relative_intensity": null, "raman_active": true, "kinetic_energy": "Sb 100%"}, {"frequency_cm-1": 176, "symmetry": "Tu", "relative_intensity": 0, "raman_active": false, "kinetic_energy": "Sb 90%"}, {"frequency_cm-1": 179, "symmetry": "Ag", "relative_intensity": null, "raman_active": true, "kinetic_energy": "Sb 100%"}, {"frequency_cm-1": 179, "symmetry": "Tg", "relative_intensity": null, "raman_active": true, "kinetic_energy": "Sb 100%"}, {"frequency_cm-1": 186, "symmetry": "Eg", "relative_intensity": null, "raman_active": true, "kinetic_energy": "Sb 100%"}, {"frequency_cm-1": 243, "symmetry": "Tu", "relative_intensity": 100, "raman_active": false, "kinetic_energy": "Co 87%", "motion": "stretches Co–Sb"}, {"frequency_cm-1": 248, "symmetry": "Au", "relative_intensity": null, "raman_active": false, "kinetic_energy": "Co 80%, Sb 20%", "motion": "stretches Co–Sb"}, {"frequency_cm-1": 252, "symmetry": "Tu", "relative_intensity": 23, "raman_active": false, "kinetic_energy": "Co 89%", "motion": "stretches Co–Sb"}, {"frequency_cm-1": 260, "symmetry": "Eu", "relative_intensity": null, "raman_active": false, "kinetic_energy": "Co 81%, Sb 19%", "motion": "stretches Co–Sb"}, {"frequency_cm-1": 268, "symmetry": "Tu", "relative_intensity": 57, "raman_active": false, "kinetic_energy": "Co 86%", "motion": "stretches Co–Sb"}]}, "structure": {"cell": {"a": 9.056}, "sites": [["Co", "8c", 0.25, 0.25, 0.25], ["Sb", "24g", 0, 0.1586, 0.334]], "relaxed_in": "r²SCAN", "starting_structure": "a measured one from the Crystallography Open Database"}, "measured": ["The measured highest zone-centre phonon that isn't an LO mode is 275 cm⁻¹ (quoted by Veithen and Ghosez, arXiv:cond-mat/0406418, 2004).", "A measured frequency includes anharmonicity, which a harmonic one leaves out, and a mode that the measurement doesn't see can lie higher."], "ground_state": {"method": "r²SCAN", "program": "dft", "energy_above_hull_meV_per_atom": 0, "magnetic_order": "none"}, "notes_on_the_results": {"notes": ["The Born charges, as means over directions and each element's atoms, are −5.89 for Co and 1.96 for Sb. A line's dipole needn't follow from the mean Born charges, since their principal values run from 1.54 to 2.73 for Sb. A flat surface's strongest phonon polariton, at which the permittivity is −1, lies at 281 cm⁻¹, and most of its motion is that of lines of higher frequency than the one at 243 cm⁻¹.", "The remaining notes are on the crystal's structure and ground state.", "In r²SCAN, a gap as narrow as this crystal's is often half the real one, or less."]}, "run_times": {"this_property": ["r²SCAN DFPT Γ-point phonons, permittivity and Born charges with their ground state (16 atoms, 5×5×5 k-mesh, 9×9×9 k-mesh for the density and further k-points of its own for the field's response): 2.6 min on 16 vCPUs (AMD EPYC)."]}}